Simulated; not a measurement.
{"property": "how strain changes a hop's barrier", "host": "α-quartz", "formula": "SiO2", "defect": "an interstitial Pd", "symbol": "Pd_i", "method": "Plane-wave PAW DFT, in a supercell of 144 sites with one k-point away from Γ, Gaussian smearing of 0.01 eV and no symmetry, at 0 K and without vibrations, dispersion or spin–orbit coupling. The starts are the lowest form and the highest saddle of the lowest path for long-range travel that a search with elastic bands had found in r²SCAN, without strain and with an older build. r²SCAN relaxed the atoms to 0.005 eV/Å without strain, and to 0.01 at each strain of the series. The saddle, to twice those forces, came from a minimum-mode search that tested its curvature and order once but not its ends, and was mostly followed by relaxations across that mode and our own Newton steps along it. HSE06 and PBEsol each moved the atoms again, without strain. Each method has its own lattice and elastic constants, and its cutoff's middle is 570 eV in r²SCAN, 510 eV in HSE06 and 510 eV in PBEsol. Each relaxed cell was searched for lower electronic states, with an open shell's net spin held. A strained one starts from the unstrained structure and magnetic order, so another form may come lower under strain. Dipoles come from the stress less the perfect supercell's, averaged over the defect's own symmetry. Charged formation energies have Kumagai and Oba's correction, with r²SCAN's static permittivity and its slope in the strain. Their dipoles take the band edge's own slope, in place of the program's estimated offset. A barrier is a plain difference of energies.", "known_error": "This kind missed its check against measurements. The main methods missed five measured migration volumes, all small, by 93% of their mean size on average. Only one was in a host with a gap, germanium, where r²SCAN has the right sign but over twice the size. No saddle's anisotropy was checked. A migration volume can depend on the supercell's size, mostly in oxides and Ge. In r²SCAN a larger supercell changed 13 of 77 migration volumes by over 10% and 0.5 Å³, with a median of 19% among those. Ten of them were among the 32 in oxides, and two among the five in Ge.", "definitions": "Strain and stress are positive in tension. The conventional cell's a lies along x and its b in the plane of x and y, and tensors are listed as xx, yy, zz, yz, xz and xy. The elastic dipole is minus the formation energy's slope in the strain, with the atoms' chemical potentials fixed. The relaxation volume is that energy's slope in the pressure, where 1 Å³ is 6.24 meV/GPa. It's the crystal's change of volume at a fixed number of sites. An atom's listed neighbours are only its nearest, and may leave out bonds that are over about a tenth longer. A charged defect's values depend on where its electrons go, and have the Fermi level tied to the valence band's top unless they name the conduction band. Where a strain splits either edge, dipoles and slopes take its mean. The barrier is the saddle's energy over the lowest form's, which needn't lie beside it, and leaves out the defect's formation. The migration dipole is the saddle's less the mean over the lowest form's orientations, and a positive migration volume means that pressure raises the barrier. Under biaxial strain the crystal is a film on the named plane with a free face, and under uniaxial stress a bar along the named direction with free sides, both by linear elasticity. Slopes are for the printed orientation under each equivalent plane or direction. The series takes at each sign the one that lowers the energy most, as if the defect could turn, and does so for the form and the saddle separately, so it gives the easiest copy of this hop, which needn't be enough for long-range travel. The barrier's slopes hold only while a strain splits the lowest form's orientations by less than kT.", "notes": ["In this host relaxation volumes, and the slopes that follow from them, can depend on the supercell's size. In r²SCAN a larger supercell changed 5 of 14 tested states' relaxation volumes in this host by 12 to 26%.", "The search for this path had a higher r²SCAN barrier in a larger supercell, so the barrier here, and any rate from it, probably depends on the cell's size.", "Another saddle on the path lay within 0.15 eV of this one, and could become the highest under strain.", "This charge needn't be the stable one at a given Fermi level.", "Without strain, one such path runs only along one line, or any equivalent one, and the search found none as low that spreads further.", "All the methods share a supercell and k-point that needn't have the host's symmetry. Where an unpaired electron has nearly equal orbitals to choose from, that can pick one or turn the dipole."], "host_crystal": {"space_group": "P3_221", "a_b_c_Å": {"r²SCAN": [4.919, 4.919, 5.416], "HSE06": [4.982, 4.982, 5.467], "PBEsol": [4.949, 4.949, 5.441]}, "volume_per_atom_Å3": {"r²SCAN": 12.61, "HSE06": 13.06, "PBEsol": 12.82}, "bulk_modulus_GPa": {"r²SCAN": 38, "HSE06": 32, "PBEsol": 31}, "elastic_constants_in_r²SCAN_GPa": {"C11": 86, "C12": 9, "C13": 12, "C14": 18, "C24": -18, "C33": 106, "C44": 59, "C56": 18, "C66": 39}, "band_gap_eV": {"r²SCAN": 6.61, "HSE06": 7.7, "PBEsol": 5.73}, "gap_under_pressure_meV_per_GPa": {"r²SCAN": 93.1, "HSE06": 105.0, "PBEsol": 78.1}}, "lowest_form": {"charge": 1, "net_spin_μB": 1, "structure_in_r²SCAN": {"point_group_within_0.04_Å": "1", "in_words": "One Pd lies between the sites, with 2 O at 2.12 Å and 2 O at 2.49 to 2.53 Å. The host's other largest moves are O by 0.35 Å and O by 0.34 Å. The largest moments, in μB, are 0.79 on Pd.", "nearest_atoms_Å": ["Pd 0.00 0.00 0.00", "O -1.77 1.12 -0.34", "O 1.89 -0.93 0.21", "O -1.56 -0.26 1.92", "O 0.56 -1.38 -2.04"]}, "Bader_charges_and_volumes_in_r²SCAN": "Pd +0.63 e and 18.3 Å³; the perfect host's O -1.68 e and 17.6 Å³; the perfect host's Si +3.37 e and 2.7 Å³", "elastic_dipole_eV": {"r²SCAN": [4.8, 2.4, 2.1, -0.1, -0.2, -2.3], "HSE06": [4.3, 2.3, 1.8, -0.1, -0.2, -2.0], "PBEsol": [3.3, 1.3, 1.3, -0.2, 0.1, -2.0]}, "relaxation_volume_Å3": {"r²SCAN": 13.5, "HSE06": 14.4, "PBEsol": 10.4}, "relaxation_volume_with_the_Fermi_level_at_the_conduction_band_Å3": {"r²SCAN": 28.4, "HSE06": 31.3, "PBEsol": 22.9}}, "saddle": {"charge": 1, "net_spin_μB": 1, "structure_in_r²SCAN": {"point_group_within_0.04_Å": "1", "in_words": "One Pd lies between the sites, with 3 O at 2.17 to 2.19 Å, 1 O at 2.57 Å and 1 Si at 2.73 Å. The host's other largest moves are O by 0.37 Å, Si by 0.36 Å, O by 0.36 Å and Si by 0.32 Å. The largest moments, in μB, are 0.81 on Pd.", "nearest_atoms_Å": ["Pd 0.00 0.00 0.00", "O -0.35 -2.08 0.56", "O 1.12 1.31 -1.32", "O -0.10 1.99 0.91", "O -2.30 -0.88 -0.75", "Si 1.01 2.53 -0.20", "Si -1.81 -2.31 -0.16", "O -2.78 -2.82 0.99"]}, "Bader_charges_and_volumes_in_r²SCAN": "Pd +0.63 e and 19.1 Å³", "elastic_dipole_eV": {"r²SCAN": [4.4, 5.7, 3.1, -1.3, -1.1, 2.0], "HSE06": [3.4, 5.2, 2.4, -1.2, -0.8, 1.6], "PBEsol": [3.0, 4.1, 2.2, -1.3, -0.5, 1.5]}, "relaxation_volume_Å3": {"r²SCAN": 19.0, "HSE06": 18.9, "PBEsol": 16.4}, "relaxation_volume_with_the_Fermi_level_at_the_conduction_band_Å3": {"r²SCAN": 33.9, "HSE06": 35.7, "PBEsol": 29.0}}, "hop": {"largest_moves_between_its_ends": "Pd by (-0.2, 0.2, 1.0) Å", "barrier_eV": {"r²SCAN": 0.34, "HSE06": 0.3, "PBEsol": 0.34}, "migration_dipole_eV": {"r²SCAN": [0.8, 2.1, 1.0, -1.3, -1.1, 2.0], "HSE06": [0.1, 1.9, 0.7, -1.2, -0.8, 1.6], "PBEsol": [0.8, 1.8, 0.9, -1.3, -0.5, 1.5]}, "migration_volume_Å3": {"r²SCAN": 5.5, "HSE06": 4.5, "PBEsol": 6.1}, "slopes_of_the_barrier": {"meV_per_%_of_biaxial_strain": {"(0 0 1)": {"r²SCAN": -27, "HSE06": -19, "PBEsol": -24}}, "meV_per_%_of_strain_under_uniaxial_stress": {"[1 0 0]": {"r²SCAN": -8, "HSE06": -4, "PBEsol": -9}, "[1 1 0]": {"r²SCAN": -36, "HSE06": -29, "PBEsol": -27}, "[0 1 0]": {"r²SCAN": 11, "HSE06": 6, "PBEsol": 5}}}, "classical_rates_with_an_assumed_prefactor_of_1e13_per_s": {"at_400_°C": {"log10_of_hops_per_s": {"r²SCAN": 10.5, "HSE06": 10.8, "PBEsol": 10.5}, "factor_at_1_GPa_of_pressure": {"r²SCAN": 0.55, "HSE06": 0.62, "PBEsol": 0.52}, "range_of_the_methods_in_decades": 0.3}}}, "agreement_of_the_methods": "Each of the defect's volumes and slopes has 3 methods. Of the 9 that aren't close to zero, they agree on every sign, and their range is a median 27% of the largest size.", "series_in_r²SCAN": {"hydrostatic_pressure": {"volume_change_%": [-1.5, 0.0, 1.5], "pressure_GPa": [0.59, 0.0, -0.55], "lowest_form": {"mean_distance_from_Pd_to_its_2_nearest_O_Å": [2.119, 2.123, 2.125]}, "saddle": {"mean_distance_from_Pd_to_its_3_nearest_O_Å": [2.178, 2.181, 2.185]}, "barrier_eV": [0.36, 0.34, 0.321]}, "biaxial_strain_on_(0 0 1)": {"strain_%": [-2.0, -1.0, 0.0, 1.0, 2.0], "stress_GPa": [-2.01, -0.96, 0.0, 0.89, 1.7], "volume_change_per_unit_strain": 1.77, "lowest_form": {"mean_distance_from_Pd_to_its_2_nearest_O_Å": [2.111, 2.117, 2.123, 2.127, 2.132]}, "saddle": {"mean_distance_from_Pd_to_its_3_nearest_O_Å": [2.171, 2.176, 2.181, 2.187, 2.192]}, "barrier_eV": [0.398, 0.368, 0.34, 0.315, 0.292]}, "uniaxial_stress_along_[1 0 0]_unless_another_is_named": {"strain_%": [-1.0, 0.0, 1.0], "stress_GPa": [-0.77, 0.0, 0.77], "volume_change_per_unit_strain": 0.74, "lowest_form": {"direction": ["[1 1 0]", null, "[0 1 0]"], "mean_distance_from_Pd_to_its_2_nearest_O_Å": [2.125, 2.123, 2.126]}, "saddle": {"direction": ["[0 1 0]", null, "[1 1 0]"], "mean_distance_from_Pd_to_its_3_nearest_O_Å": [2.181, 2.181, 2.189]}, "barrier_eV": [0.36, 0.34, 0.32]}}, "run_times": ["r²SCAN relaxation and search for lower states of the perfect supercell, in the DFT code (144 atoms): 97 s on 8 vCPUs (AMD EPYC).", "r²SCAN relaxation and search for lower states, in the DFT code (145 atoms): 160 s on 8 vCPUs (AMD EPYC).", "r²SCAN relaxations and searches for lower states under strain of the perfect supercell, in the DFT code, 4 runs (144 atoms): 147 to 279 s each on 8 vCPUs (AMD EPYC).", "r²SCAN relaxations and searches for lower states under strain, in the DFT code (145 atoms): 1,470 s on 8 vCPUs (Intel Xeon).", "r²SCAN saddle search and search for lower states, in the DFT code (145 atoms): 1,393 s on 8 vCPUs (AMD EPYC).", "r²SCAN saddle searches and searches for lower states under strain, in the DFT code (145 atoms): 3,559 s on 8 vCPUs (AMD EPYC).", "HSE06 relaxation and search for lower states of the perfect supercell, in the DFT code (144 atoms): 24 s on one H200.", "HSE06 relaxation and search for lower states, in the DFT code (145 atoms): 24 s on one H200.", "HSE06 saddle search and search for lower states, in the DFT code (145 atoms): 171 s on one H200.", "PBEsol relaxation and search for lower states of the perfect supercell, in the DFT code (144 atoms): 44 s on 8 vCPUs (AMD EPYC).", "PBEsol relaxation and search for lower states, in the DFT code (145 atoms): 239 s on 8 vCPUs (Intel Xeon).", "PBEsol saddle search and search for lower states, in the DFT code (145 atoms): 101 s on 8 vCPUs (AMD EPYC)."]}